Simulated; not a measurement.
{"formula": "Pb2CdSnCl8", "space_group": "P2/m", "property": "refractive index and optical absorption", "method": {"name": "r²SCAN+rVV10 by independent particles, moved to HSE06's gap, without excitons, local fields, phonons or spin–orbit coupling", "program": "dft", "known_error": "In our tests on 54 crystals with direct gaps over 1.2 eV, it missed the refractive index measured below the gap by 3% on average, while Abbe numbers were about a quarter too high, and absorption near the edge was often only half the measured."}, "notes": ["If p, d or f levels of Pb form a band edge, spin–orbit coupling mixes them, which can brighten a weak or forbidden transition, though not one that parity forbids, and can shrink the spread between polarisations.", "The onsets share the error of HSE06's gap. In our tests on ten halides of Tl or Pb, HSE06 without spin–orbit coupling missed the measured gap by 0.3 eV on average, either way.", "In our tests on five halides of Tl or Pb, HSE06's gap with the coupling was 0.4 to 1.0 eV narrower than the measured one.", "Coordinates of k are in the reciprocal axes of the conventional cell.", "The remaining notes are on the crystal's structure and ground state.", "Without spin–orbit coupling, the gap in r²SCAN+rVV10 of a halide of Tl or Pb is typically about 10% too narrow.", "With spin–orbit coupling a gap in r²SCAN+rVV10 is usually too narrow, so it needn't be nearer the real one than the gap without."], "caution": "Some of these results are doubtful; see the notes after them.", "values": {"refractive_index_at_long_wavelengths": 2.03, "electronic_permittivity": 4.13, "refractive_index_at_589_nm": 2.11, "refractive_index_at_589_nm_by_polarisation": {"at 32° from c": 2.09, "at 32° from a": 2.11, "along b": 2.13}, "birefringence_at_long_wavelengths": 0.041, "birefringence_at_589_nm": 0.037, "abbe_number": 18, "onset_of_direct_absorption_at_1_per_μm_eV": 3.92, "onset_above_band_gap_eV": 0.44, "onset_of_direct_absorption_at_10_per_μm_eV": 4.06, "direct_absorption_at_589_nm_per_μm": 0, "efficiency_of_an_ideal_solar_cell_0.5_μm_thick_by_direct_absorption_percent": 0.1}, "structure": {"cell": {"a": 6.349, "b": 8.446, "c": 6.558, "beta": 89.97}, "sites": [["Pb", "2i", 0, 0.2418, 0], ["Cd", "1g", 0.5, 0, 0.5], ["Sn", "1h", 0.5, 0.5, 0.5], ["Cl", "2m", 0.2707, 0, 0.835], ["Cl", "2n", 0.2529, 0.5, 0.8543], ["Cl", "4o", 0.2628, 0.2335, 0.3602]], "relaxed_in": "r²SCAN+rVV10", "starting_structure": "a calculated one from the Alexandria database"}, "ground_state": {"method": "r²SCAN+rVV10", "program": "dft", "energy_above_hull_meV_per_atom": 68, "magnetic_order": "none"}, "notes_on_the_results": {"notes": ["Every transition is moved up by 0.53 eV, which makes the least direct gap 3.75 eV, as in HSE06. The band gap in HSE06 is 3.47 eV, and without phonons nothing is absorbed between the two.", "The transition across r²SCAN+rVV10's least direct gap, at a point near k = (0.22, 0.5, 0.18), is weak: its Kane energy 2|p|²/m is 0.10 eV, as a mean over polarisations. The first transition at that point whose mean Kane energy is 1 eV or more lies 0.88 eV higher.", "Some polarisation reaches 1 per μm at 3.82 eV, and at 4.00 eV all of them do, a spread of 0.18 eV. The first polarisation lies along b and the last at 23° from c, 90° apart.", "Up to 11 eV, the mean ε₂, smoothed by 0.1 eV, has a peak of 8.4 at 6.6 eV.", "Spin–orbit coupling, which is left out, narrows the least direct gap by 0.33 eV, and may move the onsets by as much. A solar cell's efficiency could be far from this one."]}, "run_times": {"this_property": ["HSE06 single point with band energies (12 atoms, 36 k-points, bands at 9 k-points): 19 s on 16 vCPUs (Intel Xeon).", "r²SCAN+rVV10 single point with independent-particle optics (12 atoms, 54 k-points, 122 bands, k·p interpolation between the k-points): 2.4 min on 4 vCPUs (Intel Xeon).", "r²SCAN+rVV10 single point with independent-particle optics (12 atoms, 54 k-points, 1 k-point for the optics, 27 empty bands): 56 s on 4 vCPUs (Intel Xeon).", "Together these used 18 vCPU-minutes."]}}